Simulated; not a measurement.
{"formula": "LaGaTe2", "space_group": "P2_1/m", "property": "point defect", "of": {"defect": "F on Te's site", "site": ["Te", "2e", 0.7043, 0.25, 0.4207]}, "method": {"name": "HSE06 supercell at one k-point, with the atoms held where r²SCAN+rVV10 left them after a search in PBEsol, and corrected for its size", "program": "VASP 6.6.1, with our DFT code for the band gap and the permittivities, and pydefect 0.10.1 for the correction"}, "notes": ["Charges from +1 to −1 were calculated, in a supercell of 48 atoms whose images lie 11.0 Å apart. There, at one mean-value k-point, away from Γ, VASP relaxed twelve defect structures with PBEsol, and then, with r²SCAN+rVV10, the best at each charge that the defect held. A relaxation stops, often at its first step in the second functional, once it is predicted to gain under 4 meV more in the first or 8 meV in the second, and that gain is counted. One that runs out of steps may have up to 50 meV left. The size correction (after Kumagai and Oba) uses a static permittivity of 20 to 39 by axis. Of two sites it is on the one that is lowest at a charge of +1, by 0.27 eV in PBEsol. Its other charges were started only there, and on another site its levels may differ.", "Only the nearest neighbours are listed, so longer bonds may be left out.", "The remaining notes are on the crystal's structure and ground state.", "The gap in r²SCAN+rVV10 is typically 20 to 30% too narrow, by our tests."], "caution": "Some of these results are doubtful; see the notes after them.", "values": {"host_band_gap_eV": 1.52, "stable_charges": [1, -1], "further_charges_may_be_stable": true, "transition_levels": [{"charges": "+1/-1", "above_valence_band_eV": 1.24, "below_conduction_band_eV": 0.28}]}, "structure": {"cell": {"a": 6.293, "b": 4.503, "c": 8.839, "beta": 110.32}, "sites": [["La", "2e", 0.1359, 0.25, 0.2919], ["Ga", "2e", 0.2663, 0.25, 0.8125], ["Te", "2e", 0.7043, 0.25, 0.4207], ["Te", "2e", 0.7241, 0.25, 0.9306]], "relaxed_in": "r²SCAN+rVV10", "starting_structure": "a calculated one from the Alexandria database"}, "ground_state": {"method": "r²SCAN+rVV10", "program": "our DFT code", "energy_above_hull_meV_per_atom": 23, "magnetic_order": "none"}, "notes_on_the_results": {"notes": ["VASP then ran HSE06 on three of the defect's structures and on the perfect cell, with the atoms held. Those are the states that were stable in r²SCAN or might become so, and the hybrid hasn't tested any other charge. The valence-band top is the perfect cell's highest level, moved by r²SCAN's step from its k-point to the true top, and the gap of 1.5 eV is HSE06's by our DFT code. These values leave out spin–orbit coupling, which narrows the ground state's gap by 0.06 eV.", "As the Fermi level rises through the gap, the defect's charge goes from +1 to −1. (+1/−1) lies 1.24 eV above the valence-band top and 0.28 eV below the conduction-band bottom. It takes more than one electron at once, but there the charge 0 lies 0.06 eV higher, so near that a negative U isn't shown.", "Counting from the valence-band top, the study from r²SCAN+rVV10's energies, in the same gap, has (+1/−1) at 1.12 eV.", "At a charge of +1, it has 2 La at 2.38 Å, where Te had 2 Ga at 3.10 Å and 4 La at 3.28 to 3.36 Å (of which 2 La are now 3.83 to 3.98 Å away and 2 Ga are now 4.03 to 4.16 Å away), and lies 1.1 Å off the site. At a charge of −1, it has 2 La at 2.35 Å, where Te had 2 Ga at 3.10 Å and 4 La at 3.28 to 3.36 Å (of which 2 La are now 3.74 to 4.25 Å away and 2 Ga are now 3.53 to 3.57 Å away), and lies 1.3 Å off the site.", "Much of the conduction-band bottom lies on La, whose 4f levels r²SCAN+rVV10 misplaces, so the defect's levels are less sure than usual."], "on_the_method": {"known_error": "Twenty donors' levels were 0.13 eV from measured ones on average, but the eight deeper than 0.1 eV were 0.3 off and the worst 1.2."}}, "run_times": {"this_property": ["Our DFT code, r²SCAN single point, 2 runs (8 atoms): 6 s (36 k-points) and 18 s (160 k-points) on 4 vCPUs (Intel Xeon).", "Our DFT code, r²SCAN single point with band energies, 4 runs (8 atoms, 36 k-points): from 8 s (bands at 20 k-points) to 18 s (bands at 110 k-points) on 4 vCPUs, summing to 52 s.", "Our DFT code, r²SCAN single point with band energies (8 atoms, 36 k-points, bands at 46 k-points): 5 s on 16 vCPUs (AMD EPYC).", "Our DFT code, HSE06 single point with band energies (8 atoms, 72 k-points, bands at 6 k-points): 4.0 min on 16 vCPUs (Intel Xeon).", "Our DFT code, r²SCAN single point with band energies (8 atoms, 96 k-points, bands at 4 k-points): 7 s on 4 vCPUs (AMD EPYC 9R45).", "Our DFT code, r²SCAN DFPT Γ-point phonons, permittivity and Born charges with their ground state (8 atoms, 96 k-points, 288-point k-mesh for the density and further k-points of its own for the field's response): 99 s on 16 vCPUs (AMD EPYC).", "pydefect, finite-size charge corrections, 13 runs: 2 to 4 s each on 4 vCPUs, summing to 42 s.", "Its runs, timed or not, include those on the perfect crystal, and the semilocal search for the defect's structures."]}}